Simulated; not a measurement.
{"material": "amorphous Ta₀.₆Dy₀.₄O₂.₁ on 4H-SiC", "family": "amorphous insulators on GaN and silicon carbide", "design": {"channel": "4H-SiC", "host": "Ta", "guest": "Dy", "share": 0.4, "nitrogen": 0}, "what": "one periodic stack of amorphous Ta₀.₆Dy₀.₄O₂.₁ and 4H-SiC(0001), with two interfaces", "formula": "Dy12Ta18C120H24O75Si120", "method": "Quenched from the melt with the learned potential PET-MAD, and partly relaxed in r²SCAN (our DFT code) with the channel's inner planes held. The barriers use this stack's line-up, HSE06 edges for the channel, and dielectric-dependent PBE0 edges for the vibrating glass. The channel is two mirrored halves, whose backs are capped with hydrogen and face each other across a gap.", "check_against_measurements": {"summary": "Barriers for holes were compared with 18 photoemission values from three groups, mostly of simple oxides on GaN. A change of insulator within one group's values was 0.63 eV off, against 1.03 eV for predicting no change, but among the metal oxides alone it was hardly better than predicting no change. Barriers for electrons failed the same check (1.6 eV off, no better than no change), and oxynitrides, the interface's own dipole and the other properties are unchecked.", "properties": {"barrier for holes": {"bar": "missed, with an error in a change of 0.63 eV, where 0.5 was allowed and predicting no change gives 1.03", "least_change_taken_as_resolved": "0.65 eV"}}, "failed": {"barrier for electrons": "an error in a change of 1.63 eV, against a bar of 0.50 and 1.60 for predicting no change"}}, "known_limit": "Against 12 measured cases on GaN and SiC, ten of this method's conduction edges were within about 0.8 eV, as often high as low. MgO's was about 3 eV too low, and that of an oxide of Al and Ti 1.5 eV too high. So a change in the barrier for electrons between insulators was no better than predicting none. Where our DFT code holds a lanthanide's 4f shell in the core, it uses pslibrary's PAW files with an added f projector. That projector was set by agreement with VASP, so a repeat in VASP isn't wholly independent.", "caveats": ["The learned potential treated Dy as Y. DFT has Dy with its 4f shell in the core, so the edges leave out any 4f levels.", "By our own rule, a cell is partly crystallised if its cations' strongest Bragg peak is over half a perfect crystal's. Glassy ones have 0.15 to 0.4 of it, and some lie between.", "The hybrid's gaps of these glasses can miss those of real films by about 2 eV either way. Silica's is 9.9 eV against a measured 8.9 (Afanas'ev and Stesmans, 2000), and MgO's barriers on GaN are 2.3 eV for holes and 0.1 for electrons, against a measured 1.2 and 2.8 (Supardan and colleagues, 2019)."], "quench_ps": 13.8, "partly_crystallised": false, "strongest_bragg_peak_of_the_cations": 0.314, "barriers_ev": {"electrons": 0.192, "holes": 2.626}, "r2scan_gap_at_one_k_point_ev": 2.283, "largest_force_left_ev_angstrom": 0.041, "structure_from_learned_potential": {"lattice_angstrom": [[9.228, 5.328, 0.0], [-9.228, 5.328, 0.0], [0.0, 0.0, 44.486]], "sites_fractional": [["Si", 0.0015, 0.5009, 0.6179], ["Si", 0.1683, 0.8368, 0.6151], ["Si", 0.9952, 0.9988, 0.6142], ["Si", 0.1641, 0.3288, 0.6166], ["Si", 0.3315, 0.668, 0.6166], ["Si", 0.3332, 0.1665, 0.6158], ["Si", 0.4978, 0.5016, 0.6167], ["Si", 0.6664, 0.8357, 0.6181], ["Si", 0.4972, 0.9981, 0.6164], ["Si", 0.6594, 0.3335, 0.6162], ["Si", 0.8366, 0.6679, 0.6164], ["Si", 0.831, 0.169, 0.6169], ["C", 0.1665, 0.6676, 0.602], ["C", 0.3351, 0.0027, 0.6015], ["C", 0.1655, 0.1645, 0.6017], ["C", 0.3305, 0.5, 0.6029], ["C", 0.4999, 0.8328, 0.6027], ["C", 0.4955, 0.3352, 0.6015], ["C", 0.6672, 0.6685, 0.6035], ["C", 0.8293, 0.0003, 0.6021], ["C", 0.6631, 0.1673, 0.6028], ["C", 0.832, 0.4986, 0.6031], ["C", 0.9991, 0.8338, 0.6013], ["C", 0.9999, 0.3337, 0.6028], ["Si", 0.1667, 0.6664, 0.5597], ["Si", 0.334, 0.0007, 0.5593], ["Si", 0.1667, 0.1664, 0.5593], ["Si", 0.3325, 0.5, 0.5599], ["Si", 0.5001, 0.8332, 0.5598], ["Si", 0.499, 0.3337, 0.5594], ["Si", 0.6668, 0.6672, 0.5602], ["Si", 0.832, 0.9997, 0.5596], ["Si", 0.6659, 0.1668, 0.5599], ["Si", 0.8332, 0.4996, 0.5601], ["Si", 0.9996, 0.8331, 0.5592], ["Si", 0.0001, 0.3336, 0.5601], ["C", 0.1667, 0.5, 0.5454], ["C", 0.3333, 0.8333, 0.5454], ["C", 0.1667, 1.0, 0.5454], ["C", 0.3333, 0.3333, 0.5454], ["C", 0.5, 0.6667, 0.5454], ["C", 0.5, 0.1667, 0.5454], ["C", 0.6667, 0.5, 0.5454], ["C", 0.8333, 0.8333, 0.5454], ["C", 0.6667, 1.0, 0.5454], ["C", 0.8333, 0.3333, 0.5454], ["C", 0.0, 0.6667, 0.5454], ["C", 0.0, 0.1667, 0.5454], ["Si", 0.1667, 0.5, 0.5028], ["Si", 0.3333, 0.8333, 0.5028], ["Si", 0.1667, 1.0, 0.5028], ["Si", 0.3333, 0.3333, 0.5028], ["Si", 0.5, 0.6667, 0.5028], ["Si", 0.5, 0.1667, 0.5028], ["Si", 0.6667, 0.5, 0.5028], ["Si", 0.8333, 0.8333, 0.5028], ["Si", 0.6667, 1.0, 0.5028], ["Si", 0.8333, 0.3333, 0.5028], ["Si", 0.0, 0.6667, 0.5028], ["Si", 0.0, 0.1667, 0.5028], ["C", 0.1667, 0.6667, 0.4886], ["C", 0.3333, 0.0, 0.4886], ["C", 0.1667, 0.1667, 0.4886], ["C", 0.3333, 0.5, 0.4886], ["C", 0.5, 0.8333, 0.4886], ["C", 0.5, 0.3333, 0.4886], ["C", 0.6667, 0.6667, 0.4886], ["C", 0.8333, 0.0, 0.4886], ["C", 0.6667, 0.1667, 0.4886], ["C", 0.8333, 0.5, 0.4886], ["C", 0.0, 0.8333, 0.4886], ["C", 0.0, 0.3333, 0.4886], ["Si", 0.1667, 0.6667, 0.4462], ["Si", 0.3333, 0.0, 0.4462], ["Si", 0.1667, 0.1667, 0.4462], ["Si", 0.3333, 0.5, 0.4462], ["Si", 0.5, 0.8333, 0.4462], ["Si", 0.5, 0.3333, 0.4462], ["Si", 0.6667, 0.6667, 0.4462], ["Si", 0.8333, 0.0, 0.4462], ["Si", 0.6667, 0.1667, 0.4462], ["Si", 0.8333, 0.5, 0.4462], ["Si", 0.0, 0.8333, 0.4462], ["Si", 0.0, 0.3333, 0.4462], ["C", 1.0, 0.5, 0.4322], ["C", 0.1667, 0.8333, 0.4322], ["C", 0.0, 0.0, 0.4322], ["C", 0.1667, 0.3333, 0.4322], ["C", 0.3333, 0.6667, 0.4322], ["C", 0.3333, 0.1667, 0.4322], ["C", 0.5, 0.5, 0.4322], ["C", 0.6667, 0.8333, 0.4322], ["C", 0.5, 1.0, 0.4322], ["C", 0.6667, 0.3333, 0.4322], ["C", 0.8333, 0.6667, 0.4322], ["C", 0.8333, 0.1667, 0.4322], ["Si", 1.0, 0.5, 0.3896], ["Si", 0.1667, 0.8333, 0.3896], ["Si", 0.0, 0.0, 0.3896], ["Si", 0.1667, 0.3333, 0.3896], ["Si", 0.3333, 0.6667, 0.3896], ["Si", 0.3333, 0.1667, 0.3896], ["Si", 0.5, 0.5, 0.3896], ["Si", 0.6667, 0.8333, 0.3896], ["Si", 0.5, 1.0, 0.3896], ["Si", 0.6667, 0.3333, 0.3896], ["Si", 0.8333, 0.6667, 0.3896], ["Si", 0.8333, 0.1667, 0.3896], ["C", 0.1667, 0.6667, 0.3754], ["C", 0.3333, 0.0, 0.3754], ["C", 0.1667, 0.1667, 0.3754], ["C", 0.3333, 0.5, 0.3754], ["C", 0.5, 0.8333, 0.3754], ["C", 0.5, 0.3333, 0.3754], ["C", 0.6667, 0.6667, 0.3754], ["C", 0.8333, 0.0, 0.3754], ["C", 0.6667, 0.1667, 0.3754], ["C", 0.8333, 0.5, 0.3754], ["C", 0.0, 0.8333, 0.3754], ["C", 0.0, 0.3333, 0.3754], ["H", 0.1667, 0.6667, 0.3514], ["H", 0.3333, 0.0, 0.3514], ["H", 0.1667, 0.1667, 0.3514], ["H", 0.3333, 0.5, 0.3514], ["H", 0.5, 0.8333, 0.3514], ["H", 0.5, 0.3333, 0.3514], ["H", 0.6667, 0.6667, 0.3514], ["H", 0.8333, 0.0, 0.3514], ["H", 0.6667, 0.1667, 0.3514], ["H", 0.8333, 0.5, 0.3514], ["H", 0.0, 0.8333, 0.3514], ["H", 0.0, 0.3333, 0.3514], ["Si", 0.9992, 0.5072, 0.0001], ["Si", 0.1617, 0.8323, 0.9997], ["Si", 0.9974, 0.0062, 0.9992], ["Si", 0.1663, 0.3375, 0.9988], ["Si", 0.3344, 0.6705, 0.9985], ["Si", 0.3315, 0.171, 0.997], ["Si", 0.5025, 0.5039, 0.0006], ["Si", 0.6678, 0.8364, 0.0001], ["Si", 0.5031, 0.0059, 0.999], ["Si", 0.6692, 0.3362, 0.0004], ["Si", 0.8336, 0.6721, 0.0023], ["Si", 0.8329, 0.1703, 0.9994], ["C", 0.167, 0.6692, 0.0142], ["C", 0.3315, 0.0022, 0.0122], ["C", 0.1654, 0.1695, 0.0133], ["C", 0.3349, 0.5034, 0.0135], ["C", 0.5017, 0.8371, 0.0135], ["C", 0.5006, 0.3353, 0.0131], ["C", 0.6665, 0.6703, 0.0148], ["C", 0.8318, 0.004, 0.0141], ["C", 0.6684, 0.1704, 0.0143], ["C", 0.8326, 0.5043, 0.0149], ["C", 0.9999, 0.8395, 0.0141], ["C", 0.9987, 0.3378, 0.013], ["Si", 0.1671, 0.6671, 0.0564], ["Si", 0.3328, 0.0004, 0.0555], ["Si", 0.1666, 0.1669, 0.0558], ["Si", 0.3335, 0.5005, 0.0561], ["Si", 0.5002, 0.834, 0.0561], ["Si", 0.4996, 0.3331, 0.0561], ["Si", 0.6662, 0.6672, 0.057], ["Si", 0.833, 0.001, 0.0565], ["Si", 0.667, 0.167, 0.0565], ["Si", 0.8332, 0.5004, 0.057], ["Si", 0.0006, 0.8351, 0.0566], ["Si", 0.9997, 0.334, 0.056], ["C", 0.1667, 0.5, 0.0706], ["C", 0.3333, 0.8333, 0.0706], ["C", 0.1667, 1.0, 0.0706], ["C", 0.3333, 0.3333, 0.0706], ["C", 0.5, 0.6667, 0.0706], ["C", 0.5, 0.1667, 0.0706], ["C", 0.6667, 0.5, 0.0706], ["C", 0.8333, 0.8333, 0.0706], ["C", 0.6667, 1.0, 0.0706], ["C", 0.8333, 0.3333, 0.0706], ["C", 0.0, 0.6667, 0.0706], ["C", 0.0, 0.1667, 0.0706], ["Si", 0.1667, 0.5, 0.1132], ["Si", 0.3333, 0.8333, 0.1132], ["Si", 0.1667, 1.0, 0.1132], ["Si", 0.3333, 0.3333, 0.1132], ["Si", 0.5, 0.6667, 0.1132], ["Si", 0.5, 0.1667, 0.1132], ["Si", 0.6667, 0.5, 0.1132], ["Si", 0.8333, 0.8333, 0.1132], ["Si", 0.6667, 1.0, 0.1132], ["Si", 0.8333, 0.3333, 0.1132], ["Si", 0.0, 0.6667, 0.1132], ["Si", 0.0, 0.1667, 0.1132], ["C", 0.1667, 0.6667, 0.1274], ["C", 0.3333, 0.0, 0.1274], ["C", 0.1667, 0.1667, 0.1274], ["C", 0.3333, 0.5, 0.1274], ["C", 0.5, 0.8333, 0.1274], ["C", 0.5, 0.3333, 0.1274], ["C", 0.6667, 0.6667, 0.1274], ["C", 0.8333, 0.0, 0.1274], ["C", 0.6667, 0.1667, 0.1274], ["C", 0.8333, 0.5, 0.1274], ["C", 0.0, 0.8333, 0.1274], ["C", 0.0, 0.3333, 0.1274], ["Si", 0.1667, 0.6667, 0.1698], ["Si", 0.3333, 0.0, 0.1698], ["Si", 0.1667, 0.1667, 0.1698], ["Si", 0.3333, 0.5, 0.1698], ["Si", 0.5, 0.8333, 0.1698], ["Si", 0.5, 0.3333, 0.1698], ["Si", 0.6667, 0.6667, 0.1698], ["Si", 0.8333, 0.0, 0.1698], ["Si", 0.6667, 0.1667, 0.1698], ["Si", 0.8333, 0.5, 0.1698], ["Si", 0.0, 0.8333, 0.1698], ["Si", 0.0, 0.3333, 0.1698], ["C", 1.0, 0.5, 0.1838], ["C", 0.1667, 0.8333, 0.1838], ["C", 0.0, 0.0, 0.1838], ["C", 0.1667, 0.3333, 0.1838], ["C", 0.3333, 0.6667, 0.1838], ["C", 0.3333, 0.1667, 0.1838], ["C", 0.5, 0.5, 0.1838], ["C", 0.6667, 0.8333, 0.1838], ["C", 0.5, 1.0, 0.1838], ["C", 0.6667, 0.3333, 0.1838], ["C", 0.8333, 0.6667, 0.1838], ["C", 0.8333, 0.1667, 0.1838], ["Si", 1.0, 0.5, 0.2264], ["Si", 0.1667, 0.8333, 0.2264], ["Si", 0.0, 0.0, 0.2264], ["Si", 0.1667, 0.3333, 0.2264], ["Si", 0.3333, 0.6667, 0.2264], ["Si", 0.3333, 0.1667, 0.2264], ["Si", 0.5, 0.5, 0.2264], ["Si", 0.6667, 0.8333, 0.2264], ["Si", 0.5, 1.0, 0.2264], ["Si", 0.6667, 0.3333, 0.2264], ["Si", 0.8333, 0.6667, 0.2264], ["Si", 0.8333, 0.1667, 0.2264], ["C", 0.1667, 0.6667, 0.2406], ["C", 0.3333, 0.0, 0.2406], ["C", 0.1667, 0.1667, 0.2406], ["C", 0.3333, 0.5, 0.2406], ["C", 0.5, 0.8333, 0.2406], ["C", 0.5, 0.3333, 0.2406], ["C", 0.6667, 0.6667, 0.2406], ["C", 0.8333, 0.0, 0.2406], ["C", 0.6667, 0.1667, 0.2406], ["C", 0.8333, 0.5, 0.2406], ["C", 0.0, 0.8333, 0.2406], ["C", 0.0, 0.3333, 0.2406], ["H", 0.1667, 0.6667, 0.2646], ["H", 0.3333, 0.0, 0.2646], ["H", 0.1667, 0.1667, 0.2646], ["H", 0.3333, 0.5, 0.2646], ["H", 0.5, 0.8333, 0.2646], ["H", 0.5, 0.3333, 0.2646], ["H", 0.6667, 0.6667, 0.2646], ["H", 0.8333, 0.0, 0.2646], ["H", 0.6667, 0.1667, 0.2646], ["H", 0.8333, 0.5, 0.2646], ["H", 0.0, 0.8333, 0.2646], ["H", 0.0, 0.3333, 0.2646], ["O", 0.1191, 0.9589, 0.7032], ["Ta", 0.0353, 0.2572, 0.7454], ["O", 0.995, 0.3245, 0.7824], ["O", 0.3371, 0.6815, 0.9625], ["Dy", 0.3165, 0.472, 0.6863], ["O", 0.0639, 0.5899, 0.7654], ["Dy", 0.6933, 0.6692, 0.6847], ["Ta", 0.9709, 0.6555, 0.9338], ["O", 0.8278, 0.1705, 0.7348], ["O", 0.3055, 0.6367, 0.8697], ["O", 0.579, 0.9924, 0.7095], ["Ta", 0.1472, 0.113, 0.6797], ["O", 0.3319, 0.1889, 0.9609], ["O", 0.9141, 0.4449, 0.9091], ["O", 0.2585, 0.2065, 0.8928], ["O", 0.851, 0.6767, 0.6535], ["Ta", 0.845, 0.0129, 0.9316], ["Dy", 0.3424, 0.8544, 0.936], ["Dy", 0.3167, 0.6665, 0.7532], ["Ta", 0.6699, 0.3234, 0.801], ["O", 0.4968, 0.507, 0.6539], ["O", 0.7962, 0.9003, 0.7862], ["O", 0.5408, 0.8338, 0.772], ["O", 0.4507, 0.147, 0.7237], ["Ta", 0.511, 0.7249, 0.8767], ["O", 0.9109, 0.1036, 0.8281], ["Dy", 0.6835, 0.0076, 0.8095], ["Dy", 0.0743, 0.2183, 0.8608], ["O", 0.523, 0.3704, 0.8064], ["O", 0.5651, 0.4656, 0.7068], ["Dy", 0.32, 0.3509, 0.9321], ["O", 0.4894, 0.8534, 0.9019], ["O", 0.025, 0.1604, 0.7042], ["Ta", 0.8966, 0.625, 0.7595], ["Dy", 0.2303, 0.0111, 0.7467], ["O", 0.2573, 0.5541, 0.8003], ["O", 0.1711, 0.3121, 0.6534], ["O", 0.6257, 0.8846, 0.8525], ["O", 0.7764, 0.5883, 0.9156], ["O", 0.9827, 0.5241, 0.9636], ["O", 0.309, 0.266, 0.7019], ["O", 0.1412, 0.6806, 0.9104], ["O", 0.4966, 0.5932, 0.8403], ["O", 0.1474, 0.3862, 0.9011], ["Ta", 0.7586, 0.2789, 0.9296], ["O", 0.6801, 0.2158, 0.8333], ["O", 0.0243, 0.8396, 0.9146], ["O", 0.8594, 0.4899, 0.8067], ["O", 0.4424, 0.9527, 0.8302], ["O", 0.6685, 0.8387, 0.6561], ["Ta", 0.6496, 0.1852, 0.7351], ["O", 0.9724, 0.0093, 0.9625], ["O", 0.2623, 0.7896, 0.7081], ["O", 0.0875, 0.9911, 0.8524], ["O", 0.1743, 0.8474, 0.651], ["O", 0.6228, 0.3302, 0.6521], ["O", 0.013, 0.5146, 0.6541], ["O", 0.6944, 0.3046, 0.702], ["Dy", 0.0173, 0.0052, 0.8041], ["O", 0.993, 0.0041, 0.6515], ["Ta", 0.4038, 0.4684, 0.809], ["O", 0.7383, 0.3783, 0.7576], ["O", 0.8333, 0.6794, 0.965], ["O", 0.7321, 0.8298, 0.9089], ["O", 0.4818, 0.9762, 0.6533], ["O", 0.7623, 0.1162, 0.9085], ["Ta", 0.4253, 0.8354, 0.6858], ["O", 0.3194, 0.9782, 0.8914], ["O", 0.0192, 0.8232, 0.7688], ["O", 0.4648, 0.5645, 0.7694], ["O", 0.5215, 0.5175, 0.9629], ["O", 0.6084, 0.2405, 0.9055], ["Ta", 0.669, 0.6618, 0.9347], ["O", 0.1079, 0.144, 0.7613], ["O", 0.033, 0.4249, 0.8478], ["O", 0.7327, 0.6291, 0.7743], ["O", 0.168, 0.343, 0.963], ["O", 0.505, 0.5779, 0.907], ["O", 0.3389, 0.6738, 0.6545], ["O", 0.513, 0.0162, 0.9629], ["Ta", 0.0598, 0.5054, 0.8054], ["O", 0.1794, 0.4356, 0.7301], ["O", 0.238, 0.309, 0.8233], ["O", 0.5999, 0.1365, 0.7786], ["Dy", 0.04, 0.6895, 0.6818], ["O", 0.1389, 0.8107, 0.9628], ["O", 0.6893, 0.3357, 0.9636], ["Ta", 0.6594, 0.7552, 0.7611], ["Dy", 0.7945, 0.0344, 0.6893], ["O", 0.6845, 0.8306, 0.9624], ["O", 0.8246, 0.1657, 0.6529], ["Ta", 0.2763, 0.8859, 0.8083], ["O", 0.7366, 0.8234, 0.7225], ["O", 0.8284, 0.1646, 0.9613], ["O", 0.8785, 0.6401, 0.7187], ["O", 0.4484, 0.69, 0.7081], ["O", 0.3312, 0.1655, 0.6538], ["O", 0.129, 0.7056, 0.8231], ["O", 0.9898, 0.0725, 0.9037], ["Dy", 0.5537, 0.0577, 0.8748], ["Ta", 0.1149, 0.5219, 0.8853], ["O", 0.2452, 0.0383, 0.7993], ["Ta", 0.1579, 0.0036, 0.8909], ["Ta", 0.5115, 0.2932, 0.6884], ["O", 0.3084, 0.8655, 0.7683]]}, "structure_after_r2scan": {"lattice_angstrom": [[9.228, 5.328, 0.0], [-9.228, 5.328, 0.0], [0.0, 0.0, 44.486]], "sites_fractional": [["Si", 0.0003, 0.4984, 0.6173], ["Si", 0.1663, 0.8415, 0.6155], ["Si", 0.9946, 0.9979, 0.6145], ["Si", 0.1655, 0.3302, 0.6168], ["Si", 0.331, 0.6656, 0.6155], ["Si", 0.3354, 0.1664, 0.6147], ["Si", 0.4966, 0.5004, 0.6157], ["Si", 0.6645, 0.8312, 0.6176], ["Si", 0.4972, 0.9946, 0.6173], ["Si", 0.6607, 0.3305, 0.6158], ["Si", 0.8365, 0.6653, 0.6167], ["Si", 0.8317, 0.1678, 0.617], ["C", 0.1656, 0.6704, 0.6028], ["C", 0.3357, 0.0009, 0.6016], ["C", 0.1656, 0.1634, 0.6021], ["C", 0.3302, 0.499, 0.6018], ["C", 0.4999, 0.8314, 0.6024], ["C", 0.4974, 0.3345, 0.6013], ["C", 0.6679, 0.6666, 0.6032], ["C", 0.829, 0.9985, 0.6024], ["C", 0.6629, 0.1642, 0.6029], ["C", 0.8314, 0.4968, 0.6029], ["C", 0.9974, 0.8329, 0.6013], ["C", 1.0, 0.3324, 0.6025], ["Si", 0.1664, 0.6674, 0.5599], ["Si", 0.3341, 1.0, 0.5593], ["Si", 0.1665, 0.1662, 0.5594], ["Si", 0.3324, 0.4997, 0.5595], ["Si", 0.5005, 0.8333, 0.5597], ["Si", 0.4993, 0.3335, 0.5592], ["Si", 0.6672, 0.667, 0.56], ["Si", 0.832, 0.9993, 0.5597], ["Si", 0.6658, 0.1659, 0.56], ["Si", 0.8329, 0.4991, 0.56], ["Si", 0.9992, 0.8329, 0.5592], ["Si", 0.0, 0.3333, 0.56], ["C", 0.1667, 0.5, 0.5454], ["C", 0.3333, 0.8333, 0.5454], ["C", 0.1667, 1.0, 0.5454], ["C", 0.3333, 0.3333, 0.5454], ["C", 0.5, 0.6667, 0.5454], ["C", 0.5, 0.1667, 0.5454], ["C", 0.6667, 0.5, 0.5454], ["C", 0.8333, 0.8333, 0.5454], ["C", 0.6667, 1.0, 0.5454], ["C", 0.8333, 0.3333, 0.5454], ["C", 0.0, 0.6667, 0.5454], ["C", 0.0, 0.1667, 0.5454], ["Si", 0.1667, 0.5, 0.5028], ["Si", 0.3333, 0.8333, 0.5028], ["Si", 0.1667, 1.0, 0.5028], ["Si", 0.3333, 0.3333, 0.5028], ["Si", 0.5, 0.6667, 0.5028], ["Si", 0.5, 0.1667, 0.5028], ["Si", 0.6667, 0.5, 0.5028], ["Si", 0.8333, 0.8333, 0.5028], ["Si", 0.6667, 1.0, 0.5028], ["Si", 0.8333, 0.3333, 0.5028], ["Si", 0.0, 0.6667, 0.5028], ["Si", 0.0, 0.1667, 0.5028], ["C", 0.1667, 0.6667, 0.4886], ["C", 0.3333, 0.0, 0.4886], ["C", 0.1667, 0.1667, 0.4886], ["C", 0.3333, 0.5, 0.4886], ["C", 0.5, 0.8333, 0.4886], ["C", 0.5, 0.3333, 0.4886], ["C", 0.6667, 0.6667, 0.4886], ["C", 0.8333, 0.0, 0.4886], ["C", 0.6667, 0.1667, 0.4886], ["C", 0.8333, 0.5, 0.4886], ["C", 0.0, 0.8333, 0.4886], ["C", 0.0, 0.3333, 0.4886], ["Si", 0.1667, 0.6667, 0.4462], ["Si", 0.3333, 0.0, 0.4462], ["Si", 0.1667, 0.1667, 0.4462], ["Si", 0.3333, 0.5, 0.4462], ["Si", 0.5, 0.8333, 0.4462], ["Si", 0.5, 0.3333, 0.4462], ["Si", 0.6667, 0.6667, 0.4462], ["Si", 0.8333, 0.0, 0.4462], ["Si", 0.6667, 0.1667, 0.4462], ["Si", 0.8333, 0.5, 0.4462], ["Si", 0.0, 0.8333, 0.4462], ["Si", 0.0, 0.3333, 0.4462], ["C", 1.0, 0.5, 0.4322], ["C", 0.1667, 0.8333, 0.4322], ["C", 0.0, 0.0, 0.4322], ["C", 0.1667, 0.3333, 0.4322], ["C", 0.3333, 0.6667, 0.4322], ["C", 0.3333, 0.1667, 0.4322], ["C", 0.5, 0.5, 0.4322], ["C", 0.6667, 0.8333, 0.4322], ["C", 0.5, 1.0, 0.4322], ["C", 0.6667, 0.3333, 0.4322], ["C", 0.8333, 0.6667, 0.4322], ["C", 0.8333, 0.1667, 0.4322], ["Si", 1.0, 0.5, 0.3896], ["Si", 0.1667, 0.8333, 0.3896], ["Si", 0.0, 0.0, 0.3896], ["Si", 0.1667, 0.3333, 0.3896], ["Si", 0.3333, 0.6667, 0.3896], ["Si", 0.3333, 0.1667, 0.3896], ["Si", 0.5, 0.5, 0.3896], ["Si", 0.6667, 0.8333, 0.3896], ["Si", 0.5, 1.0, 0.3896], ["Si", 0.6667, 0.3333, 0.3896], ["Si", 0.8333, 0.6667, 0.3896], ["Si", 0.8333, 0.1667, 0.3896], ["C", 0.1667, 0.6667, 0.3754], ["C", 0.3333, 0.0, 0.3754], ["C", 0.1667, 0.1667, 0.3754], ["C", 0.3333, 0.5, 0.3754], ["C", 0.5, 0.8333, 0.3754], ["C", 0.5, 0.3333, 0.3754], ["C", 0.6667, 0.6667, 0.3754], ["C", 0.8333, 0.0, 0.3754], ["C", 0.6667, 0.1667, 0.3754], ["C", 0.8333, 0.5, 0.3754], ["C", 0.0, 0.8333, 0.3754], ["C", 0.0, 0.3333, 0.3754], ["H", 0.1667, 0.6667, 0.3514], ["H", 0.3333, 0.0, 0.3514], ["H", 0.1667, 0.1667, 0.3514], ["H", 0.3333, 0.5, 0.3514], ["H", 0.5, 0.8333, 0.3514], ["H", 0.5, 0.3333, 0.3514], ["H", 0.6667, 0.6667, 0.3514], ["H", 0.8333, 0.0, 0.3514], ["H", 0.6667, 0.1667, 0.3514], ["H", 0.8333, 0.5, 0.3514], ["H", 0.0, 0.8333, 0.3514], ["H", 0.0, 0.3333, 0.3514], ["Si", 0.0005, 0.5036, 0.0002], ["Si", 0.1653, 0.8304, 0.0004], ["Si", 0.0, 0.0032, 0.0001], ["Si", 0.1681, 0.3345, 0.9989], ["Si", 0.3355, 0.6663, 0.999], ["Si", 0.3327, 0.1677, 0.9974], ["Si", 0.5039, 0.5008, 0.0007], ["Si", 0.6688, 0.8323, 1.0], ["Si", 0.5038, 0.0024, 0.9987], ["Si", 0.6705, 0.3325, 0.9998], ["Si", 0.8353, 0.6696, 0.003], ["Si", 0.8342, 0.1661, 0.9996], ["C", 0.1684, 0.6662, 0.0144], ["C", 0.3338, 0.0001, 0.0123], ["C", 0.1673, 0.1674, 0.0136], ["C", 0.3362, 0.5004, 0.0136], ["C", 0.5027, 0.8343, 0.0132], ["C", 0.5023, 0.3325, 0.013], ["C", 0.6677, 0.6673, 0.0149], ["C", 0.833, 0.0003, 0.0141], ["C", 0.6691, 0.1669, 0.014], ["C", 0.8336, 0.5011, 0.0147], ["C", 0.0024, 0.8368, 0.0144], ["C", 0.0001, 0.3348, 0.0128], ["Si", 0.1671, 0.6664, 0.0565], ["Si", 0.3332, 0.0, 0.0557], ["Si", 0.1669, 0.1666, 0.056], ["Si", 0.3338, 0.5, 0.0562], ["Si", 0.5006, 0.8336, 0.056], ["Si", 0.5001, 0.3327, 0.056], ["Si", 0.6662, 0.6667, 0.0571], ["Si", 0.8329, 0.0002, 0.0566], ["Si", 0.667, 0.1664, 0.0564], ["Si", 0.833, 0.4997, 0.0569], ["Si", 0.001, 0.8346, 0.0568], ["Si", 0.9999, 0.3335, 0.056], ["C", 0.1667, 0.5, 0.0706], ["C", 0.3333, 0.8333, 0.0706], ["C", 0.1667, 1.0, 0.0706], ["C", 0.3333, 0.3333, 0.0706], ["C", 0.5, 0.6667, 0.0706], ["C", 0.5, 0.1667, 0.0706], ["C", 0.6667, 0.5, 0.0706], ["C", 0.8333, 0.8333, 0.0706], ["C", 0.6667, 1.0, 0.0706], ["C", 0.8333, 0.3333, 0.0706], ["C", 0.0, 0.6667, 0.0706], ["C", 0.0, 0.1667, 0.0706], ["Si", 0.1667, 0.5, 0.1132], ["Si", 0.3333, 0.8333, 0.1132], ["Si", 0.1667, 1.0, 0.1132], ["Si", 0.3333, 0.3333, 0.1132], ["Si", 0.5, 0.6667, 0.1132], ["Si", 0.5, 0.1667, 0.1132], ["Si", 0.6667, 0.5, 0.1132], ["Si", 0.8333, 0.8333, 0.1132], ["Si", 0.6667, 1.0, 0.1132], ["Si", 0.8333, 0.3333, 0.1132], ["Si", 0.0, 0.6667, 0.1132], ["Si", 0.0, 0.1667, 0.1132], ["C", 0.1667, 0.6667, 0.1274], ["C", 0.3333, 0.0, 0.1274], ["C", 0.1667, 0.1667, 0.1274], ["C", 0.3333, 0.5, 0.1274], ["C", 0.5, 0.8333, 0.1274], ["C", 0.5, 0.3333, 0.1274], ["C", 0.6667, 0.6667, 0.1274], ["C", 0.8333, 0.0, 0.1274], ["C", 0.6667, 0.1667, 0.1274], ["C", 0.8333, 0.5, 0.1274], ["C", 0.0, 0.8333, 0.1274], ["C", 0.0, 0.3333, 0.1274], ["Si", 0.1667, 0.6667, 0.1698], ["Si", 0.3333, 0.0, 0.1698], ["Si", 0.1667, 0.1667, 0.1698], ["Si", 0.3333, 0.5, 0.1698], ["Si", 0.5, 0.8333, 0.1698], ["Si", 0.5, 0.3333, 0.1698], ["Si", 0.6667, 0.6667, 0.1698], ["Si", 0.8333, 0.0, 0.1698], ["Si", 0.6667, 0.1667, 0.1698], ["Si", 0.8333, 0.5, 0.1698], ["Si", 0.0, 0.8333, 0.1698], ["Si", 0.0, 0.3333, 0.1698], ["C", 1.0, 0.5, 0.1838], ["C", 0.1667, 0.8333, 0.1838], ["C", 0.0, 0.0, 0.1838], ["C", 0.1667, 0.3333, 0.1838], ["C", 0.3333, 0.6667, 0.1838], ["C", 0.3333, 0.1667, 0.1838], ["C", 0.5, 0.5, 0.1838], ["C", 0.6667, 0.8333, 0.1838], ["C", 0.5, 1.0, 0.1838], ["C", 0.6667, 0.3333, 0.1838], ["C", 0.8333, 0.6667, 0.1838], ["C", 0.8333, 0.1667, 0.1838], ["Si", 1.0, 0.5, 0.2264], ["Si", 0.1667, 0.8333, 0.2264], ["Si", 0.0, 0.0, 0.2264], ["Si", 0.1667, 0.3333, 0.2264], ["Si", 0.3333, 0.6667, 0.2264], ["Si", 0.3333, 0.1667, 0.2264], ["Si", 0.5, 0.5, 0.2264], ["Si", 0.6667, 0.8333, 0.2264], ["Si", 0.5, 1.0, 0.2264], ["Si", 0.6667, 0.3333, 0.2264], ["Si", 0.8333, 0.6667, 0.2264], ["Si", 0.8333, 0.1667, 0.2264], ["C", 0.1667, 0.6667, 0.2406], ["C", 0.3333, 0.0, 0.2406], ["C", 0.1667, 0.1667, 0.2406], ["C", 0.3333, 0.5, 0.2406], ["C", 0.5, 0.8333, 0.2406], ["C", 0.5, 0.3333, 0.2406], ["C", 0.6667, 0.6667, 0.2406], ["C", 0.8333, 0.0, 0.2406], ["C", 0.6667, 0.1667, 0.2406], ["C", 0.8333, 0.5, 0.2406], ["C", 0.0, 0.8333, 0.2406], ["C", 0.0, 0.3333, 0.2406], ["H", 0.1667, 0.6667, 0.2646], ["H", 0.3333, 0.0, 0.2646], ["H", 0.1667, 0.1667, 0.2646], ["H", 0.3333, 0.5, 0.2646], ["H", 0.5, 0.8333, 0.2646], ["H", 0.5, 0.3333, 0.2646], ["H", 0.6667, 0.6667, 0.2646], ["H", 0.8333, 0.0, 0.2646], ["H", 0.6667, 0.1667, 0.2646], ["H", 0.8333, 0.5, 0.2646], ["H", 0.0, 0.8333, 0.2646], ["H", 0.0, 0.3333, 0.2646], ["O", 0.1056, 0.9006, 0.7066], ["Ta", 0.0512, 0.2185, 0.7442], ["O", 0.0109, 0.2871, 0.7815], ["O", 0.3376, 0.672, 0.9628], ["Dy", 0.3229, 0.4128, 0.6885], ["O", 0.0827, 0.5537, 0.7643], ["Dy", 0.6781, 0.6408, 0.6831], ["Ta", 0.9843, 0.6598, 0.9356], ["O", 0.8491, 0.1418, 0.7326], ["O", 0.2973, 0.6136, 0.8678], ["O", 0.6037, 0.9632, 0.7084], ["Ta", 0.1539, 0.045, 0.6787], ["O", 0.3328, 0.1813, 0.9612], ["O", 0.91, 0.3966, 0.9068], ["O", 0.274, 0.1987, 0.8928], ["O", 0.8522, 0.671, 0.6539], ["Ta", 0.8564, 0.0056, 0.9321], ["Dy", 0.349, 0.8388, 0.9352], ["Dy", 0.3346, 0.6357, 0.7517], ["Ta", 0.6834, 0.2895, 0.8002], ["O", 0.4944, 0.5051, 0.6524], ["O", 0.8093, 0.8615, 0.7876], ["O", 0.5544, 0.7973, 0.7717], ["O", 0.4664, 0.1024, 0.725], ["Ta", 0.4962, 0.6891, 0.8748], ["O", 0.9201, 0.0733, 0.8282], ["Dy", 0.6937, 0.9699, 0.81], ["Dy", 0.0863, 0.2006, 0.8599], ["O", 0.5356, 0.3362, 0.8058], ["O", 0.5495, 0.421, 0.703], ["Dy", 0.325, 0.3424, 0.933], ["O", 0.4905, 0.8247, 0.9012], ["O", 0.049, 0.1247, 0.7033], ["Ta", 0.9147, 0.5893, 0.7601], ["Dy", 0.2437, 0.9817, 0.7469], ["O", 0.2735, 0.5199, 0.7991], ["O", 0.1759, 0.3194, 0.653], ["O", 0.6291, 0.8471, 0.8521], ["O", 0.793, 0.5802, 0.9168], ["O", 0.9867, 0.521, 0.9634], ["O", 0.308, 0.1889, 0.7044], ["O", 0.1335, 0.6561, 0.9101], ["O", 0.4944, 0.5522, 0.8403], ["O", 0.16, 0.3732, 0.9007], ["Ta", 0.7493, 0.2536, 0.9296], ["O", 0.6926, 0.1831, 0.8328], ["O", 0.0426, 0.8426, 0.9158], ["O", 0.875, 0.4551, 0.8048], ["O", 0.4523, 0.92, 0.8298], ["O", 0.6603, 0.8264, 0.656], ["Ta", 0.6639, 0.1465, 0.7351], ["O", 0.98, 0.0032, 0.9633], ["O", 0.2824, 0.7681, 0.7064], ["O", 0.1011, 0.9768, 0.8531], ["O", 0.162, 0.8731, 0.6522], ["O", 0.6286, 0.3191, 0.652], ["O", 0.0104, 0.5085, 0.6533], ["O", 0.7011, 0.2687, 0.7017], ["Dy", 0.0313, 0.9778, 0.8049], ["O", 0.9882, 0.9968, 0.6523], ["Ta", 0.4138, 0.4312, 0.8082], ["O", 0.752, 0.339, 0.7571], ["O", 0.8385, 0.6794, 0.9656], ["O", 0.7609, 0.8222, 0.9108], ["O", 0.4813, 0.9697, 0.6546], ["O", 0.7513, 0.0865, 0.9095], ["Ta", 0.4453, 0.8103, 0.6841], ["O", 0.3305, 0.9606, 0.8902], ["O", 0.0352, 0.7863, 0.7696], ["O", 0.4805, 0.5295, 0.7687], ["O", 0.5245, 0.5124, 0.9629], ["O", 0.6027, 0.214, 0.9042], ["Ta", 0.6795, 0.6544, 0.9352], ["O", 0.1187, 0.1037, 0.7615], ["O", 0.0402, 0.3916, 0.8469], ["O", 0.7467, 0.59, 0.7738], ["O", 0.1712, 0.337, 0.9629], ["O", 0.517, 0.5685, 0.9061], ["O", 0.3377, 0.6711, 0.6525], ["O", 0.5116, 0.0086, 0.9621], ["Ta", 0.0755, 0.4678, 0.8042], ["O", 0.1984, 0.399, 0.7311], ["O", 0.2458, 0.2704, 0.8213], ["O", 0.6175, 0.1002, 0.7782], ["Dy", 0.0516, 0.6785, 0.6824], ["O", 0.1478, 0.808, 0.9632], ["O", 0.6918, 0.3291, 0.9629], ["Ta", 0.6758, 0.7193, 0.7616], ["Dy", 0.8218, 0.0239, 0.6857], ["O", 0.6856, 0.8222, 0.9623], ["O", 0.8271, 0.1614, 0.653], ["Ta", 0.2869, 0.8501, 0.8075], ["O", 0.7472, 0.7841, 0.7229], ["O", 0.8299, 0.1555, 0.9615], ["O", 0.8971, 0.5971, 0.7194], ["O", 0.4566, 0.6511, 0.7049], ["O", 0.3398, 0.1612, 0.6528], ["O", 0.14, 0.6676, 0.8215], ["O", 0.001, 0.072, 0.9038], ["Dy", 0.5633, 0.0322, 0.8741], ["Ta", 0.103, 0.4912, 0.8855], ["O", 0.2557, 0.0027, 0.7994], ["Ta", 0.1772, 0.9976, 0.891], ["Ta", 0.52, 0.2481, 0.6883], ["O", 0.3236, 0.8323, 0.7678]]}, "definitions": "The barrier for holes is the channel's valence edge less the insulator's, and that for electrons is the insulator's conduction edge less the channel's. By our own rule, the glass's valence edge passes over one filled level for every 20 anions, which in oxides usually puts it 0.2 to 0.7 eV under the highest, and with nitrogen can put it further. Its conduction edge passes over up to as many empty levels that are spread over fewer than ten atoms.", "run_times": ["r²SCAN and HSE06 on the channel's crystal in our DFT code (8 atoms): 8 s on 16 vCPUs (Intel Xeon).", "melt, quench and vibrations of the glass with PET-MAD, 6 runs (93 atoms): 1,343 to 2,155 s each on 4 vCPUs (AMD EPYC).", "r²SCAN relaxation of the glass in our DFT code, 6 runs (93 atoms): 147 to 464 s each on 16 vCPUs (AMD EPYC, Intel Xeon).", "levels of the glass in our DFT code, once with HSE06 and twice with dielectric-dependent PBE0, 6 runs (93 atoms): 203 to 456 s each on 16 vCPUs (AMD EPYC, Intel Xeon).", "melt and quench of the insulator on the channel with PET-MAD, 10 runs (273 atoms): 717 to 4,980 s each on 16 vCPUs (AMD EPYC, Intel Xeon).", "r²SCAN relaxation of the stack in our DFT code, 10 runs (369 atoms): 202 to 320 s each on 16 vCPUs (AMD EPYC)."]}